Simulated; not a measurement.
{"formula": "FrTl4Cl5", "space_group": "Immm", "property": "electric field gradients and quadrupole couplings", "method": {"name": "r²SCAN+rVV10", "program": "dft", "known_error": "In our tests on 74 crystals, 83 quadrupole couplings of various elements lay typically 10% from the measured ones, and within 25% four times in five, though small ones can be far off."}, "notes": ["The gradients are for atoms at rest. Vzz is the tensor's principal value of largest size. A coupling is the size of eQVzz/h, for the isotope's tabulated quadrupole moment Q (Stone, IAEA, INDC(NDS)-0833, 2021). A site's number counts its element's sites in the structure's order.", "Spin–orbit coupling is left out, which can move the gradients at and beside Tl. In our tests it moved some heavy elements' by next to nothing, and Bi's in Bi₂Se₃ by over half.", "The remaining notes are on the crystal's structure and ground state.", "Nearly all the compounds of Fr from which the hull is built are copies of like elements' compounds, so a missing competing phase is likelier than usual.", "Without spin–orbit coupling, the gap in r²SCAN+rVV10 of a halide of Tl or Pb is typically about 10% too narrow.", "With spin–orbit coupling a gap in r²SCAN+rVV10 is usually too narrow, so it needn't be nearer the real one than the gap without."], "caution": "Some of these results are doubtful; see the notes after them.", "structure": {"cell": {"a": 4.566, "b": 6.54, "c": 23.036}, "sites": [["Fr", "2a", 0, 0, 0], ["Tl", "4i", 0, 0, 0.207], ["Tl", "4i", 0, 0, 0.3984], ["Cl", "2d", 0.5, 0, 0.5], ["Cl", "4j", 0.5, 0, 0.1146], ["Cl", "4j", 0.5, 0, 0.3061]], "relaxed_in": "r²SCAN+rVV10", "starting_structure": "a guess, made by putting other elements into another crystal's structure, with its cell estimated from like compounds, by learned potentials and a fit to DFT's volumes"}, "values": {"sites": {"Fr": {"Vzz_1e21_V_per_m2": 18.6, "asymmetry": 0.83}, "Tl1": {"Vzz_1e21_V_per_m2": 4.75, "asymmetry": 0.3}, "Tl2": {"Vzz_1e21_V_per_m2": 4.1, "asymmetry": 0.26}, "Cl1": {"Vzz_1e21_V_per_m2": -3.87, "asymmetry": 0.05, "Vzz_axis": "along b (towards a neighbouring Fr)", "isotope": "35Cl", "quadrupole_coupling_size_MHz": 7.64, "highest_NQR_line_MHz": 3.82}, "Cl2": {"Vzz_1e21_V_per_m2": 1.34, "asymmetry": 0.07, "Vzz_axis": "along b (towards a neighbouring Tl)", "isotope": "35Cl", "quadrupole_coupling_size_MHz": 2.64, "highest_NQR_line_MHz": 1.32}, "Cl3": {"Vzz_1e21_V_per_m2": 0.33, "asymmetry": 0.17, "Vzz_axis": "along a", "isotope": "35Cl", "quadrupole_coupling_size_MHz": 0.645, "highest_NQR_line_MHz": 0.324}}}, "ground_state": {"method": "r²SCAN+rVV10", "program": "dft", "energy_above_hull_meV_per_atom": 52, "magnetic_order": "none"}, "notes_on_the_results": {"notes": ["By Löwdin's projections, Cl1's p orbital along the axis of Vzz holds 1.93 electrons, and the two across it 1.83 each on average; Cl2's p orbital along the axis of Vzz holds 1.83 electrons, and the two across it 1.86 each on average; Cl3's p orbital along the axis of Vzz holds 1.81 electrons, and the two across it 1.82 each on average. These counts move charge from anions to cations, so they compare only between sites with like neighbours, and to about 0.03 electron. In our tests an imbalance of under 0.2 electron followed the gradient poorly.", "We haven't compared a gradient at Fr, Tl1 and Tl2 with measurement, so the known error doesn't cover it.", "Where the asymmetry is near 1, Vzz's sign and axis say little."]}, "run_times": {"this_property": ["r²SCAN+rVV10 single point with electric field gradients (10 atoms, 120 k-points): 58 s on 4 vCPUs (Intel Xeon).", "r²SCAN+rVV10 single point (10 atoms, 120 k-points): 56 s on 4 vCPUs (Intel Xeon).", "Together these used 7.6 vCPU-minutes."]}}